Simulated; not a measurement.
{"formula": "Bi2CuScS5", "space_group": "Cmc2_1", "property": "large polarons", "method": {"name": "r²SCAN, by Fröhlich's model and Feynman's solution of it, from the band masses, the Born charges and the vibrations at Γ", "program": "dft", "known_error": "In our tests on six simple semiconductors and halides, the electrons' coupling lay within 20% of the value that follows from measurements in five (listed by Devreese, arXiv:cond-mat/0004497) and was half of it in CuCl (whose measured phonon we took from memory), and holes, edges of d or f bands and compounds of Pb, Bi or Po weren't tested."}, "notes": ["Spin–orbit coupling is left out. Where an edge is made of the levels of Bi, other than s levels, it can change that carrier's mass severalfold, and the other values change with the mass.", "Masses are in electron masses, at the polar phonons' energy from each band edge, and α is the Fröhlich coupling. The model leaves out short-range forces, which can trap a carrier whatever its α.", "The remaining notes are on the crystal's structure and ground state.", "r²SCAN puts Cu's and Ag's filled d levels too high, so such a compound's gap is typically 0.6 to 1.1 eV too narrow, and can close.", "With spin–orbit coupling a gap in r²SCAN is usually too narrow, so it needn't be nearer the real one than the gap without."], "caution": "Some of these results are doubtful; see the notes after them.", "values": {"electron_frohlich_coupling": 0.882, "electron_polaron_binding_meV": 24, "electron_polaron_mass_m_e": 0.45, "hole_frohlich_coupling": 1.55, "hole_polaron_binding_meV": 42, "hole_polaron_mass_m_e": 1.5, "mean_longitudinal_polar_phonon_meV": 27}, "structure": {"cell": {"a": 3.858, "b": 18.015, "c": 11.898}, "sites": [["Bi", "4a", 0, 0.092, 0], ["Bi", "4a", 0, 0.1474, 0.4049], ["Cu", "4a", 0, 0.4264, 0.1854], ["Sc", "4a", 0, 0.1989, 0.7363], ["S", "4a", 0, 0.0593, 0.7858], ["S", "4a", 0, 0.2911, 0.389], ["S", "4a", 0, 0.3099, 0.0961], ["S", "4a", 0, 0.3462, 0.7497], ["S", "4a", 0, 0.4934, 0.0234]], "relaxed_in": "r²SCAN", "starting_structure": "a calculated one from the Alexandria database"}, "ground_state": {"method": "r²SCAN", "program": "dft", "energy_above_hull_meV_per_atom": 21, "magnetic_order": "none"}, "notes_on_the_results": {"notes": ["ε∞ is 9.38 and ε₀ is 23.3, and 1/ε∞ − 1/ε₀, as a mean over directions, is 0.0607. The longitudinal polar modes that screen most lie between 10 and 41 meV. One mean stands for them only roughly.", "Electrons, at Γ: the conductivity mass is 0.38, and α uses ⟨√m⟩² = 0.39. Summed over the polar modes, α is 0.88, and with a mean phonon of 27 meV the length √(ħ/2mω) is 19.2 Å. The polaron is bound by 23.7 meV, and its mass is 0.45. With the band's anisotropy, the coupling adds to the polaron's mass, to first order, as α = 0.97 would in a round band. By direction and band, the masses run from about 0.25 to 0.75 or more, so one mass stands for them only roughly.", "Holes, at Γ: the conductivity mass is 0.96, and α uses ⟨√m⟩² = 1.3. Summed over the polar modes, α is 1.55, and with a mean phonon of 27 meV the length √(ħ/2mω) is 10.6 Å. The polaron is bound by 41.9 meV, and its mass is 1.5. With the band's anisotropy, the coupling adds to the polaron's mass, to first order, as α = 2.36 would in a round band. By direction and band, the masses run from about 0.37 to 18 or more, so one mass stands for them only roughly. The band is no ellipsoid, and by a rough estimate its warping could change the polaron's mass by a tenth to a fifth.", "Each band within 0.12 eV of an edge is calculated out to 0.4 Å⁻¹ from it, and interpolated smoothly between the calculated directions. The conductivity mass is from the carriers' mean squared speed in those bands, by Boltzmann's weights. Their kT is set to two fifths of the phonons' energy, so that a parabolic band's current would be carried at that energy.", "For the coupling and the range of masses, a band is taken as a parabola in each direction, which understates α and the polaron's mass where it flattens further out. Where it doesn't reach the phonons' energy, the parabola is fitted where it comes nearest to that, and is rough. In the coupling, a split-off band counts by its Boltzmann factor at 300 K, or is left out if it's over 0.04 eV away and flat in some direction. A polaron's mass is the conductivity mass times the factor that Feynman's whole solution gives for the ellipsoid that best fits its band.", "With so narrow a calculated gap, ε∞ and a light band's mass can be far off, and the polarons' values with them."]}, "run_times": {"this_property": ["r²SCAN DFPT Γ-point phonons, permittivity and Born charges with their ground state (18 atoms, 81 k-points, further k-points of its own for the field's response): 4.8 min on 16 vCPUs (Intel Xeon).", "r²SCAN single point with band energies (18 atoms, 24 k-points, bands at 56 k-points): 30 s on 16 vCPUs (Intel Xeon).", "r²SCAN single point with band energies (18 atoms, 24 k-points, bands at 169 k-points): 3.3 min on 4 vCPUs (Intel Xeon).", "Together these used 98 vCPU-minutes."]}}